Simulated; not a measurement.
{"formula": "PtTlH4", "space_group": "C2/c", "property": "electric field gradients and quadrupole couplings", "method": {"name": "r²SCAN", "program": "dft", "known_error": "In our tests on 74 crystals, 83 quadrupole couplings of various elements lay typically 10% from the measured ones, and within 25% four times in five, though small ones can be far off."}, "notes": ["The gradients are for atoms at rest. Vzz is the tensor's principal value of largest size. A coupling is the size of eQVzz/h, for the isotope's tabulated quadrupole moment Q (Stone, IAEA, INDC(NDS)-0833, 2021). A site's number counts its element's sites in the structure's order.", "Spin–orbit coupling is left out, which can move the gradients at and beside Pt and Tl. In our tests it moved some heavy elements' by next to nothing, and Bi's in Bi₂Se₃ by over half.", "We haven't compared a gradient at Tl with measurement, so the known error doesn't cover it.", "Our tests had no ²H."], "caution": "Some of these results are doubtful; see the notes after them.", "values": {"sites": {"Pt": {"Vzz_1e21_V_per_m2": null}, "Tl": {"Vzz_1e21_V_per_m2": -11.9, "asymmetry": 0.75}, "H1": {"Vzz_1e21_V_per_m2": 0.88, "asymmetry": 0.51, "Vzz_axis": "towards a neighbouring Pt", "isotope": "2H", "quadrupole_coupling_size_MHz": 0.061, "highest_NQR_line_MHz": 0.054}, "H2": {"Vzz_1e21_V_per_m2": 1.21, "asymmetry": 0.11, "Vzz_axis": "towards a neighbouring Pt", "isotope": "2H", "quadrupole_coupling_size_MHz": 0.084, "highest_NQR_line_MHz": 0.065}}}, "structure": {"cell": {"a": 5.739, "b": 11.192, "c": 5.415, "beta": 103.51}, "sites": [["Pt", "4e", 0, 0.0265, 0.25], ["Tl", "4e", 0, 0.353, 0.25], ["H", "8f", 0.0112, 0.102, 0.988], ["H", "8f", 0.2057, 0.4629, 0.675]], "relaxed_in": "r²SCAN", "starting_structure": "a calculated one from the Alexandria database"}, "ground_state": {"method": "r²SCAN", "program": "dft", "energy_above_hull_meV_per_atom": 75, "magnetic_order": "none"}, "notes_on_the_results": {"notes": ["In 10²¹ V/m², Vzz comes out as −27.6 (asymmetry 0.69) at Pt. That isn't given as a value, since this run lacks the harder PAW data that we use for that element.", "At Tl, a coarser mesh of k-points may change the gradient by up to a quarter, or by 0.04 × 10²¹ V/m² where it is small.", "The remaining notes are on the crystal's structure and ground state.", "The crystal's relaxation moved far from the starting structure."]}, "run_times": {"this_property": ["r²SCAN single point with electric field gradients, 2 runs (12 atoms): 9 s (540 k-points) and 14 s (1,080 k-points) on 16 vCPUs (Intel Xeon)."]}}